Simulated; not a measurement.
{"formula": "Y2Sc2C3", "space_group": "C2/m", "property": "band gap", "method": {"name": "HSE06, without phonons or spin–orbit coupling", "program": "dft", "known_error": "In our tests HSE06 closed several narrow gaps, of up to 0.3 eV, and an optical one of 0.75 eV. A zero can also be false where the real crystal has a lower symmetry."}, "structure": {"cell": {"a": 11.91, "b": 3.586, "c": 6.09, "beta": 108.01}, "sites": [["Y", "4i", 0.3822, 0, 0.1267], ["Sc", "4i", 0.1608, 0, 0.3347], ["C", "2a", 0, 0, 0], ["C", "4i", 0.2357, 0, 0.7295]], "relaxed_in": "r²SCAN", "starting_structure": "a calculated one from the Alexandria database"}, "values": {"band_gap_eV": 0.0}, "ground_state": {"method": "r²SCAN", "program": "dft", "energy_above_hull_meV_per_atom": 64, "band_gap_eV": 0.0, "magnetic_order": "none"}, "notes_on_the_results": {"notes": ["The valence and conduction bands overlap, by at least 0.15 eV."]}, "run_times": {"this_property": ["HSE06 single point with band energies (7 atoms, 135 k-points, bands at 8 k-points): 19 s on 16 vCPUs (AMD EPYC)."]}}